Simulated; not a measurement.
{"formula": "Zr5Co2Ge", "space_group": "I4/mcm", "property": "electric field gradients and quadrupole couplings", "method": {"name": "r²SCAN", "program": "dft", "known_error": "In our tests on 74 crystals, none a known magnet or with a U, 83 quadrupole couplings lay typically 10% from the measured ones, but small ones can be far off, and in four salts with nearly degenerate d orbitals Fe's Mössbauer splittings were mostly 1.6 to 3 times too large."}, "notes": ["The gradients are for atoms at rest. Vzz is the tensor's principal value of largest size. A coupling is the size of eQVzz/h, for the isotope's tabulated quadrupole moment Q (Stone, IAEA, INDC(NDS)-0833, 2021). A site's number counts its element's sites in the structure's order.", "The gradients are those of the magnetic state, whose order, uneven filling of the orbitals or slight distortion can give a site a gradient or an asymmetry that the structure's symmetry forbids. Where it makes a site's atoms differ, the largest is given. An NQR line leaves out the hyperfine field of that order, which would split it.", "The remaining notes are on the crystal's structure and ground state.", "r²SCAN puts the magnetic metals Cr, Fe and Co too low in energy beside many of their compounds, so one that has been made can seem unstable, most of all where that element is among its competing phases."], "caution": "Some of these results are doubtful; see the notes after them.", "structure": {"cell": {"a": 6.65, "c": 13.504}, "sites": [["Zr", "4c", 0, 0, 0], ["Zr", "16l", 0.1605, 0.6605, 0.1459], ["Co", "8h", 0.3654, 0.8654, 0], ["Ge", "4a", 0, 0, 0.25]], "relaxed_in": "r²SCAN", "starting_structure": "a calculated one from the Alexandria database"}, "values": {"sites": {"Zr1": {"Vzz_1e21_V_per_m2": 6.32, "asymmetry": 0.08, "isotope": "91Zr", "quadrupole_coupling_size_MHz": 26.9, "highest_NQR_line_MHz": 8.07}, "Zr2": {"Vzz_1e21_V_per_m2": -4.17, "asymmetry": 0.1, "isotope": "91Zr", "quadrupole_coupling_size_MHz": 17.7, "highest_NQR_line_MHz": 5.31}, "Co": {"Vzz_1e21_V_per_m2": 4.83, "asymmetry": 0.08, "Vzz_axis": "at right angles to c", "isotope": "59Co", "quadrupole_coupling_size_MHz": 49.0, "highest_NQR_line_MHz": 10.5}, "Ge": {"Vzz_1e21_V_per_m2": 5.2, "asymmetry": 0.01, "isotope": "73Ge", "quadrupole_coupling_size_MHz": 24.6, "highest_NQR_line_MHz": 4.1}}}, "ground_state": {"method": "r²SCAN", "program": "dft", "energy_above_hull_meV_per_atom": 123, "magnetic_order": "antiferromagnetic", "kind_of_order_is_decided_in_this_method": false}, "notes_on_the_results": {"notes": ["Among the atoms of Co, Vzz lies along 2 different directions.", "By Löwdin's projections, Co's d orbitals hold 7.88 electrons, and dxy + dx²−y² − (dxz + dyz)/2 − dz² is −0.06, with z along the axis of Vzz. These counts move charge from anions to cations, so they compare only between sites with like neighbours, and to about 0.03 electron. A positive imbalance makes Vzz more positive, but uneven p orbitals, which aren't counted, often outweigh it.", "At Zr1, Zr2 and Ge, a coarser mesh of k-points may change the gradient by up to a quarter, or by 0.04 × 10²¹ V/m² where it is small.", "The remaining notes are on the crystal's structure and ground state.", "The magnetic order is undecided, since the lowest states are too close to rank with confidence. DFT often gives a metal weak moments that the real one lacks, so this one's may not be real."]}, "run_times": {"this_property": ["r²SCAN single point with electric field gradients, 2 runs (32 atoms, spin-polarised): 53 s (100 k-points) and 88 s (180 k-points) on 16 vCPUs (AMD EPYC).", "r²SCAN single point (32 atoms, 144 k-points, spin-polarised): 98 s on 16 vCPUs (AMD EPYC).", "Together these used 64 vCPU-minutes."]}}